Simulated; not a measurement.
{"formula": "Cu2AgAu", "space_group": "P4/mmm", "property": "optical response and colour of a metal", "method": {"name": "r²SCAN", "program": "dft", "known_error": "In our tests on 21 metals, its reflectance near 633 nm missed the measured one by 4 percentage points in the median, but by 19 to 28 in copper, TiN and AuAl₂, and in an earlier test by 38 in VN."}, "notes": ["The spectrum is that of independent particles, without local fields or spin–orbit coupling. The free electrons' damping isn't calculated, but taken as 0.1 eV. The transitions between bands are smeared by 0.1 eV, and their lifetimes, which would smooth peaks and dips, are left out.", "A reflectance is a flat surface's at normal incidence, and the colour is that of its mirror reflection in daylight. They and ε are means over polarisations. The film is free-standing and has that mean ε, and the sunlight is AM1.5G. The sphere is far smaller than the wavelength, and a value for a range is a mean over photon energy. The dip is the lowest clear local minimum from 390 to 750 nm, and its place is only rough.", "r²SCAN puts the filled d bands of Cu, Ag and Au too high, so any transitions from them begin too low, in a true metal by some tenths of an eV.", "The lowest plasmon is taken as the first energy at which ε₁ rises through zero with an ε₂ under 2, or under 5 if that zero is sharp."], "structure": {"cell": {"a": 4.018, "c": 3.58}, "sites": [["Cu", "2e", 0, 0.5, 0.5], ["Ag", "1a", 0, 0, 0], ["Au", "1c", 0.5, 0.5, 0]], "relaxed_in": "r²SCAN", "starting_structure": "a calculated one from the Alexandria database"}, "values": {"unscreened_plasma_energy_of_free_electrons_eV": 8.21, "polarisation_of_plasmon_and_onset": "none, as they are those of the mean ε", "lowest_plasmon_eV": null, "interband_onset_eV": null, "reflectance_percent": {"450 nm": 52, "550 nm": 66, "633 nm": 80, "650 nm": 83}, "permittivity_at_633_nm": {"ε1": -11, "ε2": 5.1}, "dip_in_reflectance": {"wavelength_nm": 420, "reflectance_percent": 44}, "interband_ε2": {"0.5 eV": 37, "0.75 eV": 22, "1 eV": 9.0, "1.25 eV": 3.8, "1.5 eV": 1.9, "2 eV": 4.7, "3 eV": 7.7, "5 eV": 5.0}, "plasmonic_quality_−ε1/ε2_at_633_nm": 2.2, "colour_CIELAB": {"L*": 86, "a*": 3, "b*": 13, "C*": 14}, "sunlight_absorbed_by_an_opaque_piece_percent": 19, "daylight_through_a_10_nm_film_percent": 46, "width_of_hyperbolic_range_eV": 0.0, "absorption_of_a_small_sphere_in_water_um2_per_um3": {"400 to 700 nm": 30, "700 to 1350 nm": 0.92}, "mean_interband_ε2_from_800_to_2500_nm": 13}, "ground_state": {"method": "r²SCAN", "program": "dft", "energy_above_hull_meV_per_atom": 59, "magnetic_order": "none"}, "notes_on_the_results": {"notes": ["The mean ε₁ first rises through zero at 6.84 eV, but with an ε₂ of 3.2 that is too damped to count as a plasmon. With such a loss a zero counts only if its width is under a fifth of its energy, and this one's width is more than that energy. The mean ε has no plasmon up to 23 eV.", "Up to 8 eV, the mean ε₂ of the transitions between bands has a local peak of 8.2 at 3.1 eV. It is already over 1 at 0.3 eV, the lowest energy that is looked at, so no onset is given.", "At 633 nm, depending on the polarisation, it reflects 81% across c and 77% along c, a contrast of 4 points.", "Between 0.5 and 5 eV, a small sphere of it in water absorbs with its most prominent peak at 2.80 eV, where its cross-section for each volume is 48 μm² per μm³ and ε is −3.4 + 6.2i for the polarisation that absorbs most. By 5 eV that cross-section has risen further, to 83. The sphere's plasmon needs ε₁ near −3.5 and a small ε₂.", "From 7.62 eV to 7.98 eV, ε₁ is negative for one polarisation and positive for another, and that is the widest of several such stretches. But to count as hyperbolic it has to be larger in size than ε₂ in both, and no such range is 0.05 eV wide. Within that stretch it comes nearest at 7.80 eV, where ε is 0.19 + 2.7i across c and −0.03 + 3.0i along c."]}, "run_times": {"this_property": ["r²SCAN single point with independent-particle optics (4 atoms, 972 k-points, 59 bands, k·p interpolation between the k-points): 49 s on 4 vCPUs (AMD EPYC)."]}}